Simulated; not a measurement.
{"formula": "MoTe2", "space_group": "P-6m2", "property": "band gap", "method": {"name": "HSE06, without phonons or spin–orbit coupling, but for the values that name the coupling", "program": "dft", "known_error": "In our tests on 150 semiconductors to which it gave 1 to 4 eV, HSE06 missed the measured gap by 0.3 eV on average, and was up to about 1 eV too narrow in ionic ones."}, "notes": ["HSE06's band edges were sought on its k-mesh, at points where the ground state's bands lie at or near their edges, and where its own levels pointed to a narrower gap. So a place that symmetry doesn't fix is usually taken from those bands, and is only rough.", "The change that spin–orbit coupling makes to the gap is from HSE06 made self-consistent with it.", "In our tests on 16 gaps under 4 eV, HSE06 with the coupling was 0.2 eV narrower than measured on average, and it can be 1 eV narrower in an ionic crystal.", "Coordinates of k are in the reciprocal axes of the conventional cell."], "values": {"band_gap_eV": 1.28, "gap_type": "indirect", "valence_top_at": "A", "conduction_bottom_at": "near k = (0.2, 0.2, 0)", "least_direct_gap_eV": 1.43, "least_direct_gap_at": "H", "band_gap_with_spin_orbit_eV": 1.17, "least_direct_gap_with_spin_orbit_eV": 1.25}, "measured": ["Measured on MoTe2 (2H, P63/mmc): band gap 1.0 eV.", "Measured on MoTe2 (2H, P63/mmc): band gap 0.88 eV (300 K, infrared measurement at ambient conditions).", "Measured on MoTe2 (P63/mmc): smallest direct gap 1.06 eV (spectroscopic ellipsometry)."], "structure": {"cell": {"a": 3.54, "c": 22.015}, "sites": [["Mo", "1a", 0, 0, 0], ["Mo", "2h", "1/3", "2/3", 0.3222], ["Te", "2g", 0, 0, 0.2406], ["Te", "2g", 0, 0, 0.4037], ["Te", "2h", "1/3", "2/3", 0.0815]], "relaxed_in": "r²SCAN+rVV10", "starting_structure": "a calculated one from the Alexandria database"}, "ground_state": {"method": "r²SCAN+rVV10", "program": "dft", "energy_above_hull_meV_per_atom": 11, "band_gap_eV": 0.94, "band_gap_with_spin_orbit_eV": 0.92, "magnetic_order": "none"}, "notes_on_the_results": {"notes": ["The remaining notes are on the crystal's structure and ground state.", "The crystal lies 11 meV per atom above another structure of this formula, a measured one (COD 9009147) in space group P6_3/mmc."]}, "run_times": {"this_property": ["HSE06 single point with band energies, 2 runs (9 atoms): 13 s (25 k-points, bands at 2 k-points) and 42 s (128 k-points, bands at 3 k-points) on 16 vCPUs (AMD EPYC).", "HSE06 single point (9 atoms, 128 k-points): 54 s on 16 vCPUs (AMD EPYC).", "HSE06+SOC single point with band energies (9 atoms, 25 k-points, bands at 2 k-points): 1.9 min on 16 vCPUs (AMD EPYC).", "Together these used 60 vCPU-minutes."]}}